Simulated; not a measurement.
{"formula": "LiSrTiF6", "space_group": "Cc", "property": "band gap", "method": {"name": "HSE06, without phonons or spin–orbit coupling", "program": "dft", "known_error": "In our tests on 44 magnetic insulators of 3d metals, HSE06 missed the measured gap, mostly an edge of absorption, by 0.7 eV on average, and was usually too wide."}, "notes": ["HSE06's band edges were sought on its k-mesh, at points where the ground state's bands lie at or near their edges, and where its own levels pointed to a narrower gap. So a place that symmetry doesn't fix is usually taken from those bands, and is only rough.", "Excitations within a partly filled d shell can absorb light far below this gap.", "Coordinates of k are in the reciprocal axes of the conventional cell.", "The remaining notes are on the crystal's structure and ground state.", "r²SCAN+U can choose the wrong magnetic order, or give one to a crystal that really has none.", "A U can give moments to a compound with one d electron that really has none, as it does the metal SrVO₃, and VO₂, whose ions really pair.", "With a U, an order of the d orbitals can distort a crystal far more than it really does."], "caution": "The crystal's structure or ground state is in some doubt; see the notes after the results.", "values": {"band_gap_eV": 3.4, "gap_type": "direct", "valence_top_at": "near k = (0.37, 0.78, 0.25)", "conduction_bottom_at": "near k = (0.37, 0.78, 0.25)", "least_direct_gap_eV": 3.4, "sizes_of_the_largest_moments_within_atomic_spheres_μB": {"Ti": 0.72}}, "structure": {"cell": {"a": 5.27, "b": 9.037, "c": 10.442, "beta": 90.26}, "sites": [["Li", "4a", 0, 0.1698, 0], ["Sr", "4a", 0.0103, 0.4991, 0.2497], ["Ti", "4a", 0.0074, 0.1662, 0.4999], ["F", "4a", 0.1443, 0.0062, 0.6031], ["F", "4a", 0.1877, 0.3158, 0.6079], ["F", "4a", 0.1916, 0.3183, 0.1046], ["F", "4a", 0.3204, 0.1779, 0.394], ["F", "4a", 0.3334, 0.1874, 0.8961], ["F", "4a", 0.3714, 0.4984, 0.3939]], "relaxed_in": "r²SCAN+U (U = 1.4 eV on Ti)", "starting_structure": "a calculated one from the Materials Project"}, "ground_state": {"method": "r²SCAN+U", "program": "dft", "energy_above_hull_meV_per_atom": 18, "band_gap_eV": 2.1, "magnetic_order": "ferromagnetic", "kind_of_order_is_decided_in_this_method": false}, "notes_on_the_results": {"notes": ["Both edges belong to the majority spin.", "The valence bands are as high at the zone-boundary point k = (0.5, 0.5, 0), to within 0.01 eV.", "The remaining notes are on the crystal's structure and ground state.", "The crystal's relaxation began in space group P-31c with 18 atoms in the primitive cell, and didn't keep that symmetry.", "The magnetic order is undecided, since the lowest states are too close to rank with confidence."]}, "run_times": {"this_property": ["HSE06 single point with band energies (18 atoms, 30 k-points, bands at 7 k-points, spin-polarised): 1.7 min on 16 vCPUs (Intel Xeon)."]}}